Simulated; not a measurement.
{"formula": "V4SbSe8", "space_group": "I-4m2", "property": "Bader charges", "method": {"name": "r²SCAN, with Bader's analysis of the density", "program": "our DFT code", "known_error": "In our tests on over 100 crystals, our DFT code's and VASP's mean charges of an element differed by 0.01 e in the median, and by about 0.3 e at most, in perchlorates, where our DFT code's match a calculation with all the electrons."}, "notes": ["Sites are numbered by element in the order of the structure's list, and are given only where an element's atoms differ by 0.05 e or more.", "A Bader charge is not an oxidation state: in a salt it's usually smaller, and in an alloy it also counts how the atoms share the space.", "Our own script averages the atoms' charges, and gives any maximum of the density on a bond between two like atoms of a non-metal or metalloid to those atoms.", "Electrons between the atoms, as in an electride, count as an atom's unless the density has a maximum there.", "The values leave out spin–orbit coupling.", "The remaining notes are on the crystal's structure and ground state.", "Without a U, r²SCAN can turn an insulating sulfide or selenide with moments into a metal, as r²SCAN did GaV₄S₈ in our tests, though most such metals had no gap in HSE06 either.", "r²SCAN can give a metal moments that are too large, or that the real one lacks, and can choose the wrong order."], "structure": {"cell": {"a": 7.605, "c": 10.323}, "sites": [["V", "8i", 0.2257, 0, 0.3983], ["Sb", "2a", 0, 0, 0], ["Se", "8i", 0.2376, 0, 0.633], ["Se", "8i", 0.2897, 0, 0.1408]], "relaxed_in": "r²SCAN", "starting_structure": "a calculated one from the Alexandria database"}, "values": {"mean_charges_e": {"V": 1.35, "Sb": 0.96, "Se": -0.8}, "charges_of_unlike_sites_e": {"Se1": -0.86, "Se2": -0.74}, "mean_basin_volumes_Å3": {"V": 10.8, "Sb": 26.0, "Se": 28.7}}, "ground_state": {"method": "r²SCAN", "program": "our DFT code", "energy_above_hull_meV_per_atom": 39, "magnetic_order": "ferromagnetic"}, "notes_on_the_results": {"notes": ["The remaining notes are on the crystal's structure and ground state.", "The crystal's relaxation began in space group F-43m with 13 atoms in the primitive cell, and didn't keep that symmetry."]}, "run_times": {"this_property": ["Our DFT code, r²SCAN single point with Bader charges (13 atoms, 7×7×7 k-mesh, spin-polarised): 53 s on 16 vCPUs (AMD EPYC)."]}}